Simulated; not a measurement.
{"formula": "VF4", "space_group": "P2_1/c", "property": "band gap", "method": {"name": "HSE06, without phonons or spin–orbit coupling", "program": "dft", "known_error": "In our tests on 44 magnetic insulators of 3d metals, HSE06 missed the measured gap, mostly an edge of absorption, by 0.7 eV on average, and was usually too wide."}, "notes": ["HSE06's band edges were sought on its k-mesh, at points where the ground state's bands lie at or near their edges, and where its own levels pointed to a narrower gap. So a place that symmetry doesn't fix is usually taken from those bands, and is only rough.", "Excitations within a partly filled d shell can absorb light far below this gap.", "Coordinates of k are in the reciprocal axes of the conventional cell.", "The remaining notes are on the crystal's structure and ground state.", "r²SCAN+U+rVV10 can choose the wrong magnetic order, or give one to a crystal that really has none.", "A U can give moments to a compound with one d electron that really has none, as it does the metal SrVO₃, and VO₂, whose ions really pair."], "values": {"band_gap_eV": 4.03, "gap_type": "indirect, but nearly direct", "valence_top_at": "near k = (0.16, 0.18, −0.5)", "conduction_bottom_at": "Γ", "least_direct_gap_eV": 4.05, "least_direct_gap_at": "zone-boundary point k = (0, 0.5, 0.5)", "sizes_of_the_largest_moments_within_atomic_spheres_μB": {"V": 0.75}}, "structure": {"cell": {"a": 5.205, "b": 4.931, "c": 5.333, "beta": 118.09}, "sites": [["V", "2a", 0, 0, 0], ["F", "4e", 0.1056, 0.1878, 0.3516], ["F", "4e", 0.3503, 0.6253, 0.6355]], "relaxed_in": "r²SCAN+U+rVV10 (U = 1 eV on V)", "starting_structure": "a measured one from the Crystallography Open Database"}, "ground_state": {"method": "r²SCAN+U+rVV10", "program": "dft", "energy_above_hull_meV_per_atom": 0, "band_gap_eV": 2.12, "magnetic_order": "antiferromagnetic"}, "notes_on_the_results": {"notes": ["The remaining notes are on the crystal's structure and ground state.", "Its volume ends 6% smaller than in the measured structure from which it began. The calculation leaves out thermal and zero-point expansion."]}, "run_times": {"this_property": ["HSE06 single point with band energies (10 atoms, 64 k-points, bands at 3 k-points, spin-polarised): 2.2 min on 16 vCPUs (AMD EPYC)."]}}